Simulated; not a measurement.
{"material": "amorphous SiO₂/largely crystalline HfO₂ with an oxide layer of 50% Hg and 50% Sn", "family": "dipole layers between amorphous silica and largely crystalline hafnia", "design": {"dopant": "Hg", "codopant": "Sn", "share": 50}, "added_cations_1e14_per_cm2": {"Hg": 3.63, "Sn": 3.63}, "method": "Learned potentials made this structure. NEP89 quenched the two films, and PET-MAD relaxed them, and then, with every mass set to 25 u, melted the middle of the stack at 5000 K, held it at 3200 K for 4.5 ps, cooled it to 1400 K in 9 ps and then to 100 K, and relaxed it. r²SCAN at 500 eV (PAW, Γ point, dipole correction) then relaxed it for up to 12 steps, towards 0.12 eV/Å. Atoms tagged 0 stayed where the potentials put them, and those tagged 2 moved as one body. The undoped stacks' and crystalline oxides' values were calculated beforehand in the DFT code, with the same PAW files. A threshold shift is the vacuum step of a blank, which is the same stack with a layer of HfO₂, less this stack's.", "check_against_measurements": "This method missed its check: for six elements, differences between mean shifts were 0.32 V off, where 0.25 was allowed and predicting no change gives 0.44. That supports a large change's direction, and not its size. The other quantities are unchecked. No measured shift was compared for Hg. No measured shift was compared for Sn.", "limits": "There is no silicon channel, gate metal or fixed charge, and the layer was put at the interface by hand. The potentials have no explicit long-range electrostatics. PET-MAD's energies favour large dipoles more than r²SCAN's do, so it probably exaggerates differences between layers. The slab's free faces can set its gap. The melt's height is fixed by an assumed volume for each oxide, which the added thickness mostly repeats.", "note": "This is one small glass. Its step scatters from glass to glass by 0.6 to 1.2 V, depending on the layer, so only the mean of many is a prediction. A state's shares are as the DFT code divides it among the atoms, and another division would give other shares.", "zero_of_the_shifts": "The blank only adds HfO₂ to HfO₂, which should shift nothing, yet its vacuum step lies 0.26 ± 0.05 V from that of the stack with no layer, for an unknown cause. So the zero of these shifts is unsure by about that much, and those from the blank were mostly more negative than the measured ones.", "threshold_shift_of_all_cells_V": {"mean": -0.387, "standard_error": 0.074, "cells": 104, "mean_from_the_stack_with_no_layer": -0.126}, "r2SCAN": {"vacuum_step_hafnia_less_silica_eV": -0.48, "slab_gap_eV": 1.546, "highest_filled_state_shares": {"O": 0.94, "Si": 0.0, "Hf": 0.05, "Sn": 0.0, "Hg": 0.01}, "lowest_empty_state_shares": {"O": 0.51, "Si": 0.03, "Hf": 0.01, "Sn": 0.02, "Hg": 0.43}, "threshold_shift_V": -0.61, "largest_force_left_eV_per_angstrom": 0.686, "dopants": {"Hg": {"effective_coordination_number": 2.71, "oxygen_bond_angstrom": 2.157, "share_of_its_oxygens_on_Si": 0.44, "share_of_its_oxygens_on_Hf": 0.44}, "Sn": {"effective_coordination_number": 5.09, "oxygen_bond_angstrom": 2.034, "share_of_its_oxygens_on_Si": 0.18, "share_of_its_oxygens_on_Hf": 0.71}}, "Si_O_Si_bridges": 44, "oxygens_on_one_Si": 8, "O_O_bonds": 0}, "structure_from_the_learned_potentials": {"cell_angstrom": [10.5, 10.5, 29.0], "elements": "O O O Si O O Si Si O O O O O O Si O O Si Si O O O Si O O Si Si Si Si O O O Si Si O O O O O O O O O Si O Si O O O O O O Si Si Si O Si O Si O Si O O Si O Si Si O O O O O O O Hf Hf O O O Hf O O O Hf O Hf Hf O O O O Hf O Hf O O Hf O Hf O Hf O O Hf O Hf O O O O O O Hf O O O O Hf Hf Hf O O O O O Hf O Hf O O O Hf Hf Hf O O Hf O Hf O O O O O O O Sn Hg O Sn Hg Sn O Hg O Hg O O O O O O O Sn", "tags": "01010100010011000111100111110000001010000111001100110011100000001111001121211112211112222111111121111222212212222111221122211112121121122122112111111111111111111111", "positions_angstrom": [[1.491, 1.993, 8.688], [2.255, 4.312, 10.099], [9.067, 2.102, 5.182], [4.986, 9.103, 11.393], [9.126, 8.83, 7.34], [2.328, 6.101, 12.045], [10.117, 4.784, 8.064], [3.852, 3.66, 6.351], [1.049, 8.034, 7.407], [5.162, 8.396, 9.956], [8.272, 7.332, 5.34], [5.706, 0.946, 7.909], [5.988, 2.518, 12.331], [0.193, 10.182, 8.922], [5.2, 6.271, 6.966], [8.322, 10.027, 5.145], [3.523, 3.583, 7.911], [0.747, 0.974, 9.73], [3.131, 4.721, 11.443], [10.194, 1.951, 10.479], [9.03, 9.011, 11.636], [2.605, 4.09, 5.439], [10.39, 8.672, 8.342], [1.822, 0.42, 10.814], [9.072, 8.217, 15.347], [7.55, 2.311, 12.528], [7.73, 9.905, 11.305], [9.875, 3.503, 10.965], [1.323, 4.971, 5.814], [8.034, 4.657, 5.536], [4.728, 7.453, 5.96], [4.507, 6.543, 8.413], [7.152, 0.854, 8.66], [3.943, 8.838, 6.256], [2.658, 7.656, 9.963], [4.949, 4.838, 6.261], [9.941, 4.52, 9.65], [9.481, 3.463, 7.36], [6.614, 1.457, 5.463], [8.233, 0.871, 7.441], [0.058, 4.29, 5.074], [8.042, 0.739, 12.164], [2.985, 3.769, 12.735], [3.948, 7.89, 9.041], [1.112, 4.947, 7.442], [1.286, 8.006, 5.794], [7.463, 10.133, 9.717], [3.548, 2.224, 10.346], [4.82, 10.1, 5.829], [6.773, 6.34, 7.227], [8.397, 3.404, 11.644], [10.142, 7.739, 9.661], [9.26, 3.594, 5.743], [5.319, 1.043, 6.319], [2.677, 3.027, 9.194], [3.808, 8.339, 12.241], [3.221, 1.005, 11.426], [9.29, 6.03, 7.425], [9.034, 8.709, 5.715], [0.013, 8.662, 5.066], [8.076, 6.075, 6.343], [2.578, 8.879, 5.406], [1.52, 6.485, 5.317], [8.101, 0.973, 5.818], [9.794, 6.524, 12.135], [2.482, 7.666, 11.576], [10.12, 7.855, 11.306], [1.075, 8.394, 11.847], [3.565, 8.89, 7.835], [4.25, 2.17, 5.923], [4.506, 0.088, 11.086], [7.238, 2.236, 9.483], [6.887, 5.435, 23.228], [4.746, 6.116, 15.688], [4.174, 5.672, 23.328], [2.341, 8.929, 19.26], [5.86, 3.418, 15.571], [9.489, 0.914, 18.72], [2.154, 0.278, 18.168], [4.291, 1.769, 23.367], [8.198, 0.32, 23.37], [2.238, 7.929, 17.355], [7.36, 4.062, 20.135], [9.304, 9.428, 19.535], [1.061, 2.578, 17.356], [6.956, 7.362, 22.541], [1.392, 3.628, 21.758], [5.253, 7.385, 23.76], [10.472, 3.552, 23.347], [4.683, 1.163, 18.817], [2.021, 5.272, 17.693], [0.406, 4.502, 17.023], [0.037, 7.559, 20.054], [3.158, 2.112, 18.038], [8.213, 1.531, 21.046], [4.728, 6.319, 18.269], [9.549, 9.142, 23.163], [9.277, 1.159, 15.976], [3.25, 5.339, 19.224], [1.098, 10.037, 15.497], [8.605, 2.662, 19.325], [8.015, 8.12, 23.934], [8.302, 6.245, 21.396], [9.165, 5.172, 22.921], [5.682, 2.018, 21.934], [5.6, 4.874, 16.985], [2.705, 2.178, 22.285], [4.885, 5.459, 21.513], [0.763, 10.054, 20.08], [2.32, 5.084, 22.764], [2.969, 0.061, 23.527], [8.474, 9.075, 21.452], [6.376, 3.94, 21.779], [8.245, 7.703, 18.87], [3.209, 9.592, 21.104], [2.403, 3.649, 19.983], [10.248, 6.832, 23.407], [4.164, 8.998, 22.997], [2.93, 0.182, 14.916], [5.837, 10.216, 18.167], [4.622, 3.719, 23.842], [5.482, 0.079, 23.487], [8.01, 3.359, 22.826], [4.644, 5.076, 11.008], [2.524, 6.95, 20.255], [9.312, 6.129, 19.622], [4.336, 3.796, 18.15], [9.376, 1.864, 22.704], [4.241, 8.998, 18.468], [0.197, 0.414, 23.314], [7.224, 10.205, 19.55], [7.365, 2.045, 15.952], [6.818, 0.179, 21.861], [0.319, 0.664, 17.224], [9.792, 4.249, 18.797], [2.868, 7.412, 23.223], [1.678, 0.282, 21.794], [3.394, 1.658, 16.093], [1.284, 6.889, 22.016], [5.789, 8.833, 21.594], [0.296, 1.975, 21.219], [0.038, 5.188, 21.289], [0.826, 8.858, 22.13], [6.294, 8.396, 16.944], [3.084, 0.952, 13.042], [6.377, 0.481, 16.382], [0.585, 7.98, 16.169], [5.888, 3.605, 10.203], [3.962, 9.159, 15.385], [4.29, 7.746, 16.784], [8.852, 10.206, 14.417], [0.508, 5.517, 13.419], [0.154, 4.505, 15.073], [4.573, 3.523, 13.974], [10.001, 6.472, 17.209], [6.526, 6.194, 13.451], [7.996, 2.331, 14.062], [6.471, 9.138, 12.028], [0.368, 3.995, 12.132], [10.245, 9.19, 17.662], [1.204, 7.058, 14.514], [7.446, 5.545, 17.11], [7.498, 2.803, 17.749], [8.011, 7.392, 16.878]]}, "structure_after_r2SCAN": {"cell_angstrom": [10.5, 10.5, 29.0], "elements": "O O O Si O O Si Si O O O O O O Si O O Si Si O O O Si O O Si Si Si Si O O O Si Si O O O O O O O O O Si O Si O O O O O O Si Si Si O Si O Si O Si O O Si O Si Si O O O O O O O Hf Hf O O O Hf O O O Hf O Hf Hf O O O O Hf O Hf O O Hf O Hf O Hf O O Hf O Hf O O O O O O Hf O O O O Hf Hf Hf O O O O O Hf O Hf O O O Hf Hf Hf O O Hf O Hf O O O O O O O Sn Hg O Sn Hg Sn O Hg O Hg O O O O O O O Sn", "tags": "01010100010011000111100111110000001010000111001100110011100000001111001121211112211112222111111121111222212212222111221122211112121121122122112111111111111111111111", "positions_angstrom": [[1.491, 1.993, 8.688], [2.326, 4.364, 10.035], [9.067, 2.102, 5.182], [4.974, 9.115, 11.349], [9.126, 8.83, 7.34], [2.224, 6.152, 11.924], [10.117, 4.784, 8.064], [3.852, 3.66, 6.351], [1.049, 8.034, 7.407], [5.193, 8.322, 9.97], [8.272, 7.332, 5.34], [5.706, 0.946, 7.909], [5.943, 2.662, 12.155], [0.203, 10.182, 8.926], [5.2, 6.271, 6.966], [8.322, 10.027, 5.145], [3.523, 3.583, 7.911], [0.709, 0.993, 9.715], [3.038, 4.784, 11.433], [10.128, 1.977, 10.41], [9.013, 9.151, 11.65], [2.605, 4.09, 5.439], [10.39, 8.672, 8.342], [1.778, 0.508, 10.841], [9.344, 8.166, 14.85], [7.529, 2.503, 12.295], [7.686, 10.016, 11.323], [9.847, 3.542, 10.869], [1.323, 4.971, 5.814], [8.034, 4.657, 5.536], [4.728, 7.453, 5.96], [4.507, 6.543, 8.413], [7.152, 0.854, 8.66], [3.943, 8.838, 6.256], [2.639, 7.736, 9.93], [4.949, 4.838, 6.261], [10.033, 4.596, 9.634], [9.481, 3.463, 7.36], [6.614, 1.457, 5.463], [8.233, 0.871, 7.441], [0.058, 4.29, 5.074], [7.955, 0.907, 12.08], [2.895, 3.838, 12.706], [3.957, 7.898, 9.031], [1.112, 4.947, 7.442], [1.286, 8.006, 5.794], [7.434, 10.156, 9.725], [3.58, 2.266, 10.296], [4.82, 10.1, 5.829], [6.773, 6.34, 7.227], [8.297, 3.574, 11.318], [10.084, 7.774, 9.665], [9.26, 3.594, 5.743], [5.319, 1.043, 6.319], [2.669, 3.033, 9.16], [3.788, 8.329, 12.196], [3.235, 1.026, 11.325], [9.29, 6.03, 7.425], [9.034, 8.709, 5.715], [0.013, 8.662, 5.066], [8.076, 6.075, 6.343], [2.578, 8.879, 5.406], [1.52, 6.485, 5.317], [8.101, 0.973, 5.818], [9.678, 6.617, 12.1], [2.413, 7.73, 11.527], [10.047, 7.946, 11.29], [1.021, 8.466, 11.811], [3.565, 8.89, 7.835], [4.25, 2.17, 5.923], [4.432, 0.038, 10.903], [7.185, 2.264, 9.439], [7.001, 5.759, 22.684], [5.267, 6.26, 15.216], [4.289, 5.996, 22.784], [2.601, 9.164, 18.775], [6.059, 3.615, 15.218], [9.549, 1.196, 18.16], [2.47, 0.407, 17.435], [4.405, 2.094, 22.823], [8.313, 0.645, 22.826], [2.532, 8.096, 16.895], [7.48, 4.395, 19.576], [9.447, 9.686, 19.054], [1.294, 2.758, 17.04], [7.07, 7.687, 21.998], [1.507, 3.952, 21.215], [5.367, 7.709, 23.217], [10.587, 3.877, 22.803], [4.844, 1.319, 18.372], [2.423, 5.393, 17.142], [0.672, 4.699, 16.738], [0.179, 7.865, 19.593], [3.383, 2.4, 17.67], [8.309, 1.85, 20.518], [5.043, 6.442, 17.684], [9.663, 9.467, 22.619], [9.616, 1.449, 15.421], [3.532, 5.576, 18.782], [1.261, 10.144, 15.096], [8.734, 2.944, 18.863], [8.129, 8.445, 23.39], [8.416, 6.57, 20.853], [9.279, 5.496, 22.378], [5.796, 2.343, 21.39], [6.101, 4.856, 16.773], [2.819, 2.503, 21.742], [4.999, 5.784, 20.969], [0.983, 10.41, 19.415], [2.435, 5.409, 22.221], [3.084, 0.386, 22.983], [8.588, 9.4, 20.909], [6.491, 4.265, 21.236], [8.39, 7.988, 18.422], [3.343, 9.908, 20.564], [2.57, 3.927, 19.444], [10.362, 7.156, 22.864], [4.278, 9.323, 22.453], [3.11, 0.333, 14.802], [6.042, 10.439, 17.637], [4.736, 4.044, 23.298], [5.597, 0.404, 22.944], [8.124, 3.684, 22.282], [4.619, 5.26, 11.176], [2.7, 7.207, 19.692], [9.489, 6.389, 19.131], [4.704, 3.951, 17.936], [9.49, 2.188, 22.16], [4.526, 9.136, 18.033], [0.311, 0.739, 22.771], [7.4, 10.501, 18.992], [7.704, 2.286, 15.53], [6.933, 0.504, 21.318], [0.513, 0.883, 16.848], [10.002, 4.449, 18.41], [2.982, 7.737, 22.679], [1.792, 0.607, 21.25], [3.683, 2.015, 15.707], [1.399, 7.214, 21.472], [5.904, 9.158, 21.05], [0.389, 2.303, 20.651], [0.17, 5.51, 20.751], [0.941, 9.183, 21.586], [6.56, 8.634, 16.414], [3.24, 1.044, 12.932], [6.678, 0.733, 15.887], [0.832, 8.105, 15.823], [5.853, 3.701, 10.102], [4.256, 9.331, 15.003], [4.601, 7.914, 16.36], [9.226, 10.222, 14.265], [0.414, 5.57, 13.274], [0.067, 4.558, 14.889], [4.458, 3.315, 13.942], [10.314, 6.673, 16.958], [5.126, 5.975, 13.194], [8.112, 2.859, 13.71], [6.426, 9.232, 12.041], [0.321, 3.998, 12.053], [10.347, 9.396, 17.157], [1.425, 6.984, 14.292], [7.829, 5.788, 16.714], [7.587, 3.227, 17.267], [8.272, 7.643, 16.467]]}, "run_times": ["melt and quench of 2 cells with the learned potential PET-MAD, 64 runs (164 atoms): 2,399 to 5,592 s each on 4 vCPUs (AMD EPYC, Intel Xeon).", "r²SCAN relaxation, 123 runs (164 atoms): 128 to 1,615 s each on 16 vCPUs (AMD EPYC, Intel Xeon).", "HSE06 single point, 4 runs (164 atoms): 412 to 1,012 s each on 16 vCPUs (AMD EPYC, Intel Xeon)."]}